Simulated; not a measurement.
{"formula": "Pd14AgBi", "space_group": "P4/mmm", "property": "orbital make-up of the electronic states", "method": {"name": "r²SCAN, with Löwdin's projections of the states", "program": "our DFT code", "known_error": "In our tests on 61 crystals, our DFT code and VASP agreed within 0.05 eV on a centre and 1 point on a share nine times in ten, but another choice of orbitals often changes a share by 10 to 60% of itself, and typically moves a centre by 0.1 eV, or by 0.3 for an early metal's d and 0.7 for a metal's p."}, "notes": ["Our DFT code projects the states on free atoms' orbitals, made orthogonal by Löwdin's method, and our own script averages over energy, so counts and shares are approximate.", "A shell's centre is the mean energy of the middle 80% of its filled states, over all its element's atoms, and its marks are the means around their 10% and 90% points. Its count includes its share of the bonds, so a formally empty shell has one too.", "Energies are from the Fermi level, and states are counted down to −12 eV, or −17 for Bi 6s and Bi 6p. A shell may have gaps between its marks, so its centre is a mean and needn't be a level. Weight in a distant band can pull a mark far out, and the centre too.", "Densities of states are of both spins, and are converged to about 5%, except beside narrow peaks and in dips. Those at the Fermi level are averaged over about 0.1 eV, so beside a steep edge they take in its tail.", "The rest of the states lies in shells that aren't named, such as most elements' outer s, or in no orbital, as between the atoms. Most metals' empty p shells aren't projected on, so their neighbours' counts and shares take in part of that weight.", "These states are calculated without spin–orbit coupling, which would split Bi 6p."], "values": {"filled_shells": {"Pd 4d": {"electrons_per_atom": 9.3, "centre_eV": -2.4, "lower_mark_eV": -4.4, "upper_mark_eV": -0.5}, "Ag 4d": {"electrons_per_atom": 9.8, "centre_eV": -4.18, "lower_mark_eV": -5.2, "upper_mark_eV": -1.9}, "Bi 6s": {"electrons_per_atom": 1.6, "centre_eV": -11.63, "lower_mark_eV": -12.4, "upper_mark_eV": -3.7}, "Bi 6p": {"electrons_per_atom": 2.9, "centre_eV": -4.66, "lower_mark_eV": -6.0, "upper_mark_eV": -1.6}}, "states_at_the_fermi_level_per_eV_per_atom": 1.19, "mean_states_per_eV_per_atom_in_ranges_from_the_fermi_level": {"−1.5 to 0 eV": 1.81, "−0.3 to 0 eV": 1.81, "0 to 0.3 eV": 0.79, "0 to 1.5 eV": 0.39}, "shares_at_the_fermi_level_percent": {"Pd 4d": 92, "Bi 6p": 2, "the rest": 6}, "states_at_the_fermi_level_per_eV_per_atom_of_its_element": {"Pd 4d": 1.25, "Ag 4d": 0.076, "Bi 6s": 0.085, "Bi 6p": 0.29}}, "structure": {"cell": {"a": 5.609, "c": 7.916}, "sites": [["Pd", "1a", 0, 0, 0], ["Pd", "1c", 0.5, 0.5, 0], ["Pd", "2e", 0, 0.5, 0.5], ["Pd", "2f", 0, 0.5, 0], ["Pd", "8r", 0.2485, 0.2485, 0.2447], ["Ag", "1b", 0, 0, 0.5], ["Bi", "1d", 0.5, 0.5, 0.5]], "relaxed_in": "r²SCAN", "starting_structure": "a calculated one from the Alexandria database"}, "ground_state": {"method": "r²SCAN", "program": "our DFT code", "energy_above_hull_meV_per_atom": 9, "magnetic_order": "none"}, "notes_on_the_results": {"notes": ["Within 1.5 eV of the Fermi level the density of states, per eV and atom and averaged over about 0.1 eV, is highest (2.16) at −1.35 eV. Within 1.5 eV of the Fermi level it is lowest (0.21) at the upper end of that range."]}, "run_times": {"this_property": ["Our DFT code, r²SCAN single point with density of states (16 atoms, 245 k-points, 1,296-point k-mesh for the density of states): 67 s on 16 vCPUs (Intel Xeon)."]}}